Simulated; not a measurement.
{"formula": "LiRaVF6", "space_group": "C2", "property": "effective masses", "method": {"name": "r²SCAN+U without spin–orbit coupling or phonons, as the bare bands' conductivity masses, averaged over each edge's carriers at 300 K", "program": "The DFT code and BoltzTraP2 26.3.1"}, "notes": ["A carrier's mass is the harmonic mean over directions.", "The distance to the next band is the least at one k-point, among the states within 0.1 eV of the edge.", "A density-of-states mass is that of one band with both spins which would hold as many carriers.", "The moments are held in their order, which a real crystal may have lost at 300 K. Another order, even of nearly the same energy, can halve or double a heavy mass.", "Values are capped at 50 mₑ. A heavier mass is only rough, and the interpolation's noise can make it far too light.", "These masses can depend strongly on the U, and with the same U two codes differed by a quarter in one of our tests. Real carriers in such a crystal may hop as small polarons, which are left out.", "Coordinates of k are in the reciprocal axes of the conventional cell.", "The remaining notes are on the crystal's structure and ground state.", "The crystal's structure is within 0.1 Å of space group P312.", "Nearly all the compounds of Ra from which the hull is built are copies of like elements' compounds, so a missing competing phase is likelier than usual.", "In our tests on five chlorides and bromides, the gap in r²SCAN with a U was up to 1.5 eV too narrow. We have tested no fluoride, whose gap may be several eV too narrow.", "r²SCAN+U can choose the wrong magnetic order, or give one to a crystal that really has none.", "With a U, an order of the d orbitals can distort a crystal far more than it really does."], "caution": "Some of these results are doubtful; see the notes after them.", "values": {"electron_mass_mₑ": "over 50", "electron_masses_by_direction_mₑ": {"along [101]": 48, "along b": "over 50", "at 3° from [10−1]": "over 50"}, "electron_density_of_states_mass_mₑ": 29, "effective_density_of_conduction_states_at_300_K_per_cm3": 4e+21, "conduction_bottom_at": "Γ", "distance_to_the_next_conduction_band_of_its_spin_eV": 1.89, "distance_to_the_conduction_bottom_of_the_other_spin_eV": 1.25, "hole_mass_mₑ": "over 50", "hole_masses_by_direction_mₑ": {"at 12° from [10−1]": 28, "along b": "over 50", "at 17° from [101]": "over 50"}, "hole_density_of_states_mass_mₑ": 23, "effective_density_of_valence_states_at_300_K_per_cm3": 2.8e+21, "valence_top_at": "near k = (0.38, 0, −0.38)", "distance_to_the_next_valence_band_of_its_spin_eV": 0.0, "distance_to_the_valence_top_of_the_other_spin_eV": "over 3"}, "structure": {"cell": {"a": 5.321, "b": 9.126, "c": 5.724, "beta": 90.62}, "sites": [["Li", "2a", 0, 0, 0], ["Ra", "2b", 0, 0.3313, 0.5], ["V", "2a", 0, 0.6647, 0], ["F", "4c", 0.1115, 0.8271, 0.1963], ["F", "4c", 0.1854, 0.5311, 0.1979], ["F", "4c", 0.201, 0.1443, 0.1954]], "relaxed_in": "r²SCAN+U (U = 1 eV on V)", "starting_structure": "a guess, made by putting other elements into another crystal's structure, with its cell estimated from like compounds, by learned potentials and a fit to DFT's volumes"}, "ground_state": {"method": "r²SCAN+U", "program": "dft", "energy_above_hull_meV_per_atom": 33, "magnetic_order": "ferromagnetic", "kind_of_order_is_decided_in_this_method": false}, "notes_on_the_results": {"notes": ["The conduction band comes within 0.02 eV of its bottom at a point near k = (0.38, 0, −0.38) too.", "Electrons, whose edge lies at Γ: 48.3 mₑ along [101], 930 along b and 1600 at 3° from [10−1], with a harmonic mean of 130. Their band comes within 0.02 eV of that edge at a point near k = (0.38, 0, −0.38), where the gap counts as direct. Their density-of-states mass, that of one band with both spins which would hold as many carriers as all their valleys do, is 29.3 mₑ. At the edge's own wavevector, the next band of its spin lies 2.14 eV higher. Among the states within 0.1 eV of the edge, that vertical distance falls to about 1.89 eV. The other spin's edge lies about 1.25 eV higher.", "Holes, whose edge lies at a point near k = (0.38, 0, −0.38): 27.6 mₑ at 12° from [10−1], 64 along b and 200 at 17° from [101], with a harmonic mean of 53. Their density-of-states mass, that of one band with both spins which would hold as many carriers as all their valleys do, is 23.1 mₑ. At the edge's own wavevector, the next band of its spin lies 0.06 eV lower. Among the states within 0.1 eV of the edge, that vertical distance falls to zero. The other spin's edge lies about 3.39 eV lower.", "The gap of these bands, 1.92 eV, is well under HSE06's, 3.74, but HSE06 can overstate the gaps of such compounds, so either may be the nearer.", "The remaining notes are on the crystal's structure and ground state.", "The crystal's relaxation began in space group P312 with 9 atoms in the primitive cell, and didn't keep that symmetry.", "The magnetic order is undecided, since the lowest states are too close to rank with confidence."], "on_the_method": {"known_error": "We have no test on magnets or on bands as narrow as its electrons' and holes', whose masses depend strongly on the functional and the U, and whose real carriers often hop as small polarons."}}, "run_times": {"this_property": ["r²SCAN+U single point with band energies, 5 runs (9 atoms, 256 k-points, spin-polarised): from 40 s (bands at 1 k-point) to 67 s (bands at 320 k-points) on 16 vCPUs (Intel Xeon), summing to 4.7 min.", "BoltzTraP2, band interpolation and Boltzmann transport (9 atoms, 3 bands, 119 irreducible k-points): 4 s on 4 vCPUs (AMD EPYC).", "Together these used 75 vCPU-minutes."]}}